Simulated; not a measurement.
{"formula": "KBiF6", "space_group": "Ia-3", "property": "lattice thermal conductivity", "of": {"temperature_K": 300}, "method": {"name": "harmonic phonons by finite displacements in r²SCAN", "program": "Our DFT code for the forces and phonopy 4.13 for the interpolation, with our own scripts for the force constants and sums", "known_error": "In our tests of r²SCAN, 11 of 136 crystals with a measured structure had an imaginary mode, and in 7 crystals whose lowest mode was at 20i to 73i cm⁻¹, VASP's lay within 9 cm⁻¹ of it."}, "notes": ["The vibrations are calculated without spin–orbit coupling, which can shift them with such heavy atoms.", "The remaining notes are on the crystal's structure and ground state.", "The gap of a halide in r²SCAN is typically 25 to 35% too narrow, by our tests."], "caution": "Some of these results are doubtful; see the notes after them.", "structure": {"cell": {"a": 10.32}, "sites": [["K", "8a", 0, 0, 0], ["Bi", "8b", 0.25, 0.25, 0.25], ["F", "48e", 0.1014, 0.14, 0.3093]], "relaxed_in": "r²SCAN", "starting_structure": "a calculated one from the Materials Project"}, "values": {"conductivity_W_per_m_K": null}, "ground_state": {"method": "r²SCAN", "program": "our DFT code", "energy_above_hull_meV_per_atom": 0, "magnetic_order": "none"}, "notes_on_the_results": {"notes": ["No conductivity was calculated, since the Boltzmann equation needs every phonon to be real.", "There are imaginary modes at 3 of the 3 wavevectors that were calculated. The lowest calculated mode is 27i cm⁻¹ at Γ. It has 42% of its kinetic energy on K, 36% on Bi and 22% on F. K moves furthest. So the crystal would distort at 0 K, unless zero-point motion prevents it. Heat can make such a structure stable, which harmonic phonons can't show."]}, "run_times": {"this_property": ["Our DFT code, r²SCAN single point (32 atoms, 32 k-points): 22 s on 4 vCPUs (AMD EPYC).", "Our DFT code, r²SCAN single point, 40 runs: from 12 s (32 atoms, 32 k-points) to 46 s (64 atoms, 16 k-points) on 16 vCPUs (AMD EPYC), summing to 19 min.", "Our DFT code, r²SCAN DFPT permittivity and Born charges with their ground state (32 atoms, 3×3×3 k-mesh, further k-points of its own for the field's response): 19 s on 16 vCPUs (AMD EPYC).", "phonopy, phonon spectrum and thermal properties from given force constants (32 atoms): 8 s on 4 vCPUs (Intel Xeon).", "phonopy, phonon density of states from given force constants (32 atoms): 2 s on 4 vCPUs (Intel Xeon).", "Together these used 5.1 vCPU-hours."]}}